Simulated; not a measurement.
{"formula": "FeOF", "space_group": "P4_12_12", "property": "Bader charges", "method": {"name": "r²SCAN+U (U = 2.5 eV on Fe), with Bader's analysis of the density", "program": "our DFT code", "known_error": "In our tests on over 100 crystals, our DFT code's and VASP's mean charges of an element differed by 0.01 e in the median, and by about 0.3 e at most, in perchlorates, where our DFT code's match a calculation with all the electrons."}, "notes": ["A Bader charge is not an oxidation state: in a salt it's usually smaller, and in an alloy it also counts how the atoms share the space.", "Our own script averages the atoms' charges, and gives any maximum of the density on a bond between two like atoms of a non-metal or metalloid to those atoms.", "The remaining notes are on the crystal's structure and ground state.", "In our tests on oxides, the gap in r²SCAN with a U missed measured ones by 0.5 eV on average, and was about as often too wide as too narrow.", "r²SCAN+U can choose the wrong magnetic order, or give one to a crystal that really has none."], "caution": "The crystal's structure or ground state is in some doubt; see the notes after the results.", "values": {"mean_charges_e": {"Fe": 1.99, "O": -1.2, "F": -0.78}, "mean_basin_volumes_Å3": {"Fe": 7.8, "O": 13.2, "F": 12.4}}, "structure": {"cell": {"a": 4.74, "c": 5.95}, "sites": [["Fe", "4a", 0.0428, 0.0428, 0], ["O", "4a", 0.3197, 0.3197, 0], ["F", "4a", 0.7047, 0.7047, 0]], "relaxed_in": "r²SCAN+U (U = 2.5 eV on Fe)", "starting_structure": "a calculated one from the Materials Project"}, "ground_state": {"method": "r²SCAN+U", "program": "our DFT code", "energy_above_hull_meV_per_atom": 26, "magnetic_order": "antiferromagnetic"}, "notes_on_the_results": {"notes": ["The remaining notes are on the crystal's structure and ground state.", "Another structure of this formula, one from the Materials Project in space group P4_2/m, lies 24 meV per atom below the crystal."]}, "run_times": {"this_property": ["Our DFT code, r²SCAN+U single point with Bader charges (12 atoms, 288 k-points, spin-polarised): 1.8 min on 4 vCPUs (Intel Xeon)."]}}